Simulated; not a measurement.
{"defect": "N in place of O", "place": "1.9 Å from the electrode's outer plane at interface 1", "stack": "amorphous SiO₂ between TiN(001) electrodes with 1.7 more O per nm²", "series": ["N in place of O, in a stack of amorphous SiO₂ between TiN(001) electrodes with 1.7 more O per nm², by its depth", "Impurities in place of O at interface 1, in a stack of amorphous SiO₂ between TiN(001) electrodes with 1.7 more O per nm², by the element", "N in place of O at the interface, for amorphous SiO₂ between electrodes, by the electrode"], "model": "The clean cell has 266 atoms and an area of 116 Å², with sides of 10.8 and 10.8 Å. It repeats the electrode and the oxide with no vacuum, so it's a shorted capacitor with two interfaces, whose outer planes of metal are 20.8 Å apart. The electrode is 5 atomic planes of rock-salt TiN(001). It has r²SCAN's lattice. The oxide has 2 O atoms beyond its formula for each interface. The learned potential PET-MAD melted the oxide and cooled it over 19 ps to its bulk's density, with springs that kept the electrode whole, the silica fully bonded and the layers from mixing. r²SCAN took the lowest of 2 such stacks, tried 14 local disturbances on it (none of the last round lowered it by over 0.06 eV), and relaxed its atoms and period. It is one model, and a real interface has many structures. A barrier comes from a straight line through the oxide's inner potentials, extended towards the metal, though in a glass they can bend. ", "method": "Plane-wave PAW DFT, with waves that fade out about a cutoff of 510 eV and end at 561, a shifted 2×2×1 k-mesh and 0.2 eV of Gaussian smearing, extrapolated to none. The meta-GGA r²SCAN relaxed all the atoms. The screened hybrid HSE06, the meta-GGA LAK and the GGA PBEsol are single points on its structures. Each functional's last run had a search for lower electronic states, and a free spin unless a note says otherwise. A hybrid gives the oxide the widest gap of these, and is the least suited to the metal. The learned potential PET-MAD relaxed 16 starts at this site. r²SCAN relaxed 2 of the resulting forms. Before r²SCAN's lowest form was chosen, another learned potential relaxed 64 distortions of the best so far, and r²SCAN relaxed 3 of the new forms that it gave. The lattice is the clean stack's. Every formation energy includes r²SCAN's step to a 4×4×1 mesh, which is −0.01 eV. The oxide's band edges are its bulk's in the same functional, lined up by the potential at its inner atoms. A glass's lie in the tails of its bands. The cell is neutral, so any charge on the defect comes from the electrodes, whose Fermi level sets it. Every value is for this cell's 8.6 × 10¹³ defects per cm², with no correction to a lone defect. Inside the oxide that density favours smaller charges, lowers a positive defect's levels and raises a negative one's. No value has vibrations or temperature.", "known_errors": "Against 10 measured barriers for electrons, in stacks with stoichiometric interfaces, HSE06 was 1.34 eV off on average (42% of their size), mostly too low. That failed our check, as it did no better between like cases than predicting no change. Against 8 measured barriers for electrons, in stacks with oxidised interfaces, HSE06 was 0.80 eV off on average (25% of their size), mostly too low. That failed our check, as it did no better between like cases than predicting no change. A defect's shift of the barrier had the measured sign in 9 of 9 cases in HSE06, as a median over sites, though 7 of those medians were under 0.1 eV. No formation energy or size of a shift was checked. Where this model's barriers differ from a real gate's, a defect inside the oxide can take another charge there, and its energy differs by about its charge times that. In r²SCAN, doubling the cell's area (at one k-point) lowered the formation energies of charged defects inside the oxide by 0.07 to 0.21 eV in HfO₂ (four cases, averaging 3.5% of their mean size) and by 0.4 to 0.5 eV in SiO₂ (three, 23%). It moved two in amorphous Al₂O₃ by −0.1 and +0.7 eV, the second of which had rebuilt the small cell's glass, and two at an interface by up to 0.06 eV. A harder search, from other random starts, agreed within 0.02 eV in 22 of 23 sampled cases, and lowered one O vacancy in a glass by 1.4 eV (23%). Both used only PET-MAD. Further starts from another learned potential lowered 5 of 50 cases by over 0.1 eV, by a median of 0.4 eV (19%) and up to 4.8, and the method says whether this case had those. No search annealed, so a lower form can still be missed, above all in a glass.", "conventions": "A formation energy exchanges atoms with N₂ molecules and O₂ molecules. Edges and peaks count from the Fermi level, and the near atoms' places from the defect, with z rising through the oxide from interface 1 to 2. The barrier runs from the Fermi level to the oxide's conduction edge. The bands' shift fades towards a far electrode because the two are shorted. The barrier's shift follows that of the bands back to the nearer interface, and a positive one raises the electrode's effective work function. A peak is one in the density of Kohn–Sham states on the oxide's atoms near the defect, between −5 and +2.8 eV, and isn't a charge transition level. An orbital of both spins that lay wholly on those atoms would count as two states.", "the_site_in_the_clean_stack_in_r²SCAN": [{"atom": "O241", "bonds_angstrom": ["Si 1.64", "Si 1.66", "Ti 2.15"], "bader_charge": -1.68}], "formation_energy_eV": {"HSE06": 2.83, "LAK": 2.89, "r²SCAN": 2.9, "PBEsol": 2.84}, "electron_barrier_of_the_clean_interface_eV": {"HSE06": 2.65, "LAK": 2.2, "r²SCAN": 2.47, "PBEsol": 2.19}, "shift_of_that_barrier_eV": {"HSE06": 0.24, "LAK": 0.23, "r²SCAN": 0.22, "PBEsol": 0.2}, "agreement_of_the_functionals": {"formation_energy": "the same sign in all, with a spread of 0.07 eV, or 2% of its mean size", "shift_of_the_barrier": "the same sign in all, with a spread of 0.04 eV, or 18% of its mean size"}, "relaxed_structure": {"r²SCAN": {"bonds_angstrom": {"N267": {"Si259": 1.64, "Si185": 1.67, "Ti116": 1.98}}, "largest_move_of_a_host_atom_angstrom": {"within 5 Å": 0.1, "beyond": 0.02}, "near_atoms_angstrom": {"N267": [0.0, 0.0, 0.0], "Si259": [-1.5, -0.66, 0.12], "Si185": [1.45, 0.32, 0.76], "Ti116": [0.1, 0.17, -1.97], "O171": [1.57, 2.0, 0.42], "N112": [-2.15, -0.37, -1.49], "O142": [-2.18, -0.13, 1.5], "O176": [2.55, -0.7, 0.12], "O249": [1.42, 0.15, 2.4], "O236": [-1.48, -2.36, 0.2], "N111": [0.46, -1.95, -2.0], "O138": [-0.57, 2.16, 1.94], "O202": [0.23, -2.09, 2.11], "N122": [2.08, 0.6, -2.06], "N106": [-0.42, 2.19, -2.04], "Si239": [-2.05, 1.5, 1.68], "Si216": [0.4, 3.06, 1.0]}}}, "other_minima_without_the_electronic_search": {"r²SCAN": [{"eV_higher": 0.09, "bonded_to": "two Si and one Ti"}, {"eV_higher": 0.46, "bonded_to": "two Si and one Ti"}, {"eV_higher": 0.82, "bonded_to": "two Si and one Ti"}, {"eV_higher": 1.03, "bonded_to": "two Si and one Ti"}]}, "electrons": {"HSE06": {"oxide_edges_nearest_the_defect_in_the_clean_stack_eV": {"valence": -4.82, "conduction": 2.65}, "those_edges_as_the_layer_of_defects_shifts_them_eV": {"valence": -4.64, "conduction": 2.83}, "peaks_that_it_adds_in_that_gap": [{"eV": -4.26, "state": "filled", "states_on_the_near_atoms": 1.5, "mostly_on": ["N267", "O142"]}, {"eV": -2.98, "state": "filled", "states_on_the_near_atoms": 1.3, "mostly_on": ["N267"]}], "bader_electrons_gained_by_the_electrode": -0.45, "bader_charges": {"N267": -2.2, "Si259": 3.23, "Si185": 3.28, "Ti116": 2.0}, "their_changes_from_the_clean_stack": {"Si259": -0.03, "Si185": -0.03, "Ti116": 0.08}, "spin_on_the_near_atoms_muB": 0.0, "shift_of_the_oxide's_bands_eV_by_distance_from_that_interface": {"5 Å": 0.18, "9 Å": 0.13, "12 Å": 0.1, "14 Å": 0.07, "17 Å": 0.02}}, "LAK": {"oxide_edges_nearest_the_defect_in_the_clean_stack_eV": {"valence": -4.02, "conduction": 2.2}, "those_edges_as_the_layer_of_defects_shifts_them_eV": {"valence": -3.85, "conduction": 2.37}, "peaks_that_it_adds_in_that_gap": [{"eV": -3.58, "state": "filled", "states_on_the_near_atoms": 1.4, "mostly_on": ["N267", "O142", "O249"]}, {"eV": -2.41, "state": "filled", "states_on_the_near_atoms": 1.2, "mostly_on": ["N267"]}], "bader_electrons_gained_by_the_electrode": -0.46, "bader_charges": {"N267": -2.24, "Si259": 3.29, "Si185": 3.33, "Ti116": 2.01}, "their_changes_from_the_clean_stack": {"Si259": -0.02, "Si185": -0.02, "Ti116": 0.07}, "spin_on_the_near_atoms_muB": 0.0, "shift_of_the_oxide's_bands_eV_by_distance_from_that_interface": {"5 Å": 0.17, "9 Å": 0.13, "12 Å": 0.1, "14 Å": 0.06, "17 Å": 0.02}}, "r²SCAN": {"oxide_edges_nearest_the_defect_in_the_clean_stack_eV": {"valence": -3.89, "conduction": 2.47}, "those_edges_as_the_layer_of_defects_shifts_them_eV": {"valence": -3.73, "conduction": 2.64}, "peaks_that_it_adds_in_that_gap": [{"eV": -3.46, "state": "filled", "states_on_the_near_atoms": 1.4, "mostly_on": ["N267", "O142"]}, {"eV": -2.29, "state": "filled", "states_on_the_near_atoms": 1.2, "mostly_on": ["N267"]}], "bader_electrons_gained_by_the_electrode": -0.44, "bader_charges": {"N267": -2.2, "Si259": 3.25, "Si185": 3.3, "Ti116": 1.95}, "their_changes_from_the_clean_stack": {"Si259": -0.03, "Si185": -0.02, "Ti116": 0.07}, "spin_on_the_near_atoms_muB": 0.0, "shift_of_the_oxide's_bands_eV_by_distance_from_that_interface": {"5 Å": 0.16, "9 Å": 0.12, "12 Å": 0.09, "14 Å": 0.06, "17 Å": 0.02}}, "PBEsol": {"oxide_edges_nearest_the_defect_in_the_clean_stack_eV": {"valence": -3.44, "conduction": 2.19}, "those_edges_as_the_layer_of_defects_shifts_them_eV": {"valence": -3.3, "conduction": 2.33}, "peaks_that_it_adds_in_that_gap": [{"eV": -3.07, "state": "filled", "states_on_the_near_atoms": 1.3, "mostly_on": ["N267", "O142", "O249"]}, {"eV": -1.99, "state": "filled", "states_on_the_near_atoms": 1.2, "mostly_on": ["N267"]}], "bader_electrons_gained_by_the_electrode": -0.41, "bader_charges": {"N267": -2.12, "Si259": 3.15, "Si185": 3.2, "Ti116": 1.84}, "their_changes_from_the_clean_stack": {"Si259": -0.03, "Si185": -0.03, "Ti116": 0.06}, "spin_on_the_near_atoms_muB": 0.0, "shift_of_the_oxide's_bands_eV_by_distance_from_that_interface": {"5 Å": 0.15, "9 Å": 0.11, "12 Å": 0.08, "14 Å": 0.05, "17 Å": 0.02}}}, "run_times": ["search of the defect's forms with the learned potential PET-MAD (266 atoms): 282 s on 16 vCPUs (AMD EPYC).", "relaxation with r²SCAN, 6 runs (266 atoms): 79 to 272 s each on 16 vCPUs (AMD EPYC, Intel Xeon).", "single point with r²SCAN, 4 runs (266 atoms): 278 to 897 s each on 16 vCPUs (AMD EPYC).", "relaxations with a learned potential, and not DFT (266 atoms): 13 s on one shared H100.", "single point with HSE06, 2 runs (266 atoms): 231 to 249 s each on one H200.", "single point with LAK, 2 runs (266 atoms): 733 to 3,250 s each on 16 vCPUs (AMD EPYC, Intel Xeon).", "single point with PBEsol, 2 runs (266 atoms): 420 to 827 s each on 16 vCPUs (AMD EPYC)."]}